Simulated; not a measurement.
{"material": "amorphous In₇₆Sn₁₇Hf₇ oxide", "family": "amorphous oxide semiconductors", "design": {"base": "In", "second": "Sn", "second_percent": 17, "third": "Hf", "third_percent": 7, "fourth": null, "fourth_percent": 0}, "nominal_atomic_percent": {"Hf": 2.67, "In": 29.01, "O": 61.83, "Sn": 6.49}, "method": "The learned potential PET-MAD-S 1.6 cooled 6 melts of about 99 atoms (starting temperature 3300 to 3600 K) at 72 to 660 K/ps, with its pressure corrected to DFT's, to 45% of their starting temperature, and then to 300 K in a few ps. r²SCAN+rVV10 then relaxed each glass's atoms and volume at 0 K. Springs kept the hot anions from pairing. So fast a quench leaves more disorder than a real glass has, and the composition may really crystallise or unmix. VASP then calculated the cells in r²SCAN+rVV10 at one k-point, without spin. A cell counts as relaxed if no force is over 0.15 eV/Å. A learned potential proposes how the ions follow a strain or a field, and directions in which it slides are pinned. That can leave one cell's modulus a fifth too high. The moduli are Voigt's averages, an upper bound. Neighbours are counted within 1.32 times the cation's usual distance to its three nearest anions, and their means are over the cations. The mean bond length averages each kind of bond's median. The formation energy is from the elements' crystals and molecules, whose runs had their own cutoff and k-meshes, with no correction. The electrons' responses are plain r²SCAN's. ε∞ is from our DFT code, by perturbation theory on a 3×3×3 mesh, with the cells as VASP had relaxed them. The ions' part of κ is VASP's, with Born charges from a finite field at one k-point. The spectrum is VASP's, of independent electrons on a 3×3×3 mesh, with the empty bands raised by HSE06's shift. Tauc's line is fitted where α is 30,000 to 200,000 per cm, and no gap is given where it ends well below the cells' lowest transitions. The index is at 633 nm, from our DFT code's ε∞, with that spectrum's dispersion.", "check_against_measurements": {"summary": "Against measurements on dense films and bulk glasses of oxides and oxynitrides, this method's mean error, and its root-mean-square error in a change, were: density 1% low and 5% (45 cases); Young's modulus 18% low and 21% (29 cases); index 1% high and 3% (34 cases); dielectric constant κ 3% low and 37% (76 cases); Tauc gap 13% low and 23% (31 cases, and 1 with no value). Over amorphous materials of all sorts, they were 1% high and 2% for 50 bond lengths, and 1% high and 13% for 53 coordination numbers. No formation energy or thermal conductivity was compared. Those cases had ε∞ from VASP's finite field at one k-point, so the index and κ with our DFT code's ε∞ haven't been compared with measurements.", "properties": {"density": {"bar": "met", "least_change_taken_as_resolved": "12%"}, "Young's modulus": {"bar": "missed, with an error in a change of 21% (23% among films), against a bar of 11% and 64% for predicting no change", "least_change_taken_as_resolved": "26%"}, "refractive index": {"bar": "missed, with an error in a change of 4.1% among films, against a bar of 3.5% and 19% for predicting no change", "least_change_taken_as_resolved": "7%"}, "dielectric constant κ": {"bar": "missed, with an error in a change of 37% (45% among films), against a bar of 15% and 90% for predicting no change", "least_change_taken_as_resolved": "57%"}, "mean bond length": {"bar": "missed, with an error in a change of 2.7% among films, against a bar of 2% and 22% for predicting no change", "least_change_taken_as_resolved": "4%"}, "mean coordination number": {"bar": "missed, with an error in a change of 13% (15% among films), against a bar of 10% and 69% for predicting no change", "least_change_taken_as_resolved": "17%"}}}, "density_g_per_cm3": {"mean": 6.965, "standard_error": 0.028, "cells": 6}, "youngs_modulus_gpa": {"mean": 107.386, "standard_error": 6.803, "cells": 6}, "refractive_index": {"mean": 2.158, "standard_error": 0.009, "cells": 4}, "static_dielectric_constant": {"mean": 16.574, "standard_error": 0.53, "cells": 4}, "tauc_gap_ev": {"mean": 2.273, "standard_error": 0.037, "cells": 4}, "mean_coordination": {"mean": 5.717, "standard_error": 0.051, "cells": 6}, "mean_bond_length_angstrom": {"mean": 2.139, "standard_error": 0.004, "cells": 6}, "formation_energy_ev_per_atom": {"mean": -1.928, "standard_error": 0.01, "cells": 6}, "reuss_lower_bound_on_youngs_modulus_gpa": 97.909, "neighbours": {"Hf": {"O": {"number": 6.188, "median_distance_angstrom": 2.093}}, "In": {"O": {"number": 5.68, "median_distance_angstrom": 2.163}}, "O": {"Hf": {"number": 0.27, "median_distance_angstrom": 2.093}, "In": {"number": 2.669, "median_distance_angstrom": 2.163}, "Sn": {"number": 0.59, "median_distance_angstrom": 2.054}}, "Sn": {"O": {"number": 5.684, "median_distance_angstrom": 2.054}}}, "spectrum": {"note": "Near and below the gap it includes the defect states that so fast a quench leaves.", "photon_energy_ev": [1.3, 1.8, 2.3, 2.8, 3.3, 3.8, 4.3, 4.8, 5.3], "epsilon_2": [0.0, 0.005, 0.029, 0.155, 0.501, 0.901, 1.254, 1.494, 1.685]}, "notes_on_the_results": {"remarks": ["3 of the 6 melts showed Bragg peaks at first, and ended amorphous only when cooled again, faster.", "HSE06's highest filled and lowest empty levels at Γ, which may be a defect's, lie 2.27, 2.11, 1.91, 2.30 eV apart in the cells. It puts the six levels on each side of the gap 1.07 eV further apart, on average, than r²SCAN does.", "Tauc's line is fitted to the cells' mean r²SCAN spectrum of independent electrons, raised by that much, where α is 30,000 to 200,000 cm⁻¹. α first reaches 10,000 cm⁻¹ at 2.85 eV and 100,000 cm⁻¹ at 4.10 eV.", "The cells' own indices are 2.144, 2.185, 2.153, 2.151, and those cells' mean density is 6.988 g/cm³.", "These cells' mean spectrum absorbs at the index's wavelength (α is about 1,000 cm⁻¹), so that figure is the real part."]}, "run_times": ["melt and quench on the learned potential PET-MAD-S 1.6, 6 runs (97 to 102 atoms): 11,558 to 18,679 s each on 4 vCPUs (AMD EPYC).", "r²SCAN response to a field in our DFT code, 4 runs (97 to 102 atoms): 29 to 35 s each on one H100."]}